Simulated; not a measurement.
{"reaction": "[Co(H₂O)₆]²⁺ + CH₃S⁻ ⇌ [Co(CH₃S)(H₂O)₅]⁺ + H₂O", "what": "Binding of CH₃S⁻, to give Co(II) with 1 × methanethiolate, at a net charge of +1", "ligand": {"name": "methanethiolate", "as_a_neutral_molecule": "CH₄S", "SMILES_without_its_movable_protons,_and_with_its_donors_numbered": "C[S-:1]"}, "about": "An equilibrium in water at 25 °C and infinite dilution, of the sort that decides what wet etches, cleans and polishes dissolve and keep in solution. A complex here has one central atom, and is given in its lowest form found, with whatever number of bound waters that has. Ions and ligands are crossed to fill series, so many of these species would really precipitate, polymerise or react further, or form too slowly to be seen, and none of that is considered.", "series": ["Binding of CH₃S⁻, to give M(II) with 1 × methanethiolate, at a net charge of +1", "Binding of L, with a charge of −1, to give Co(II) with 1 × L, at a net charge of +1", "Binding of CH₃S⁻, to give Co(II) with n × methanethiolate, at a net charge of +2 − n"], "method": {"solvent": "There are two models of the water, both inside a continuum. The fuller one gives each solute 12 explicit outer waters, beyond any that are bound to its centre. The other has no outer waters. The continuum has no hydrogen bonds, and hydrates small or highly charged ions too weakly, so without outer waters a reaction that neutralises charge is often too favourable by many powers of ten.", "structures": "The learned potential OrbMol-v2, with a cheap continuum and corrections from DFT, searched the number of bound waters, the donors, the protons' places, the shape and the conformation. The lowest forms were then relaxed in B3LYP-D4 by PySCF, in C-PCM water with SMD's radii, with def2-SVP on H to F, def2-TZVP on heavier atoms (less the main groups' f functions), and diffuse functions on N, chalcogens and halogens. They were ranked by their free energy in ωB97M-V, the main method, less 8 kJ/mol for each bound water, which is our estimate of its gain from outer waters. The lowest was given outer waters, as were any close second and any likely form with one or two more bound waters, which may last only among outer ones. The lowest of those was then taken, by that method and the potential's vibrations, or by DFT's own where those were in doubt. It's used in every method. The model with no outer waters uses the form from which that cluster was begun, which needn't be its own lowest. Except under its clusters, a species is described below as it is with no outer waters.", "outer_waters": "The learned potential searched about 250 arrangements of the outer waters on that form, and B3LYP-D4 relaxed the whole of the likeliest cluster in which the solute keeps its protons and ligands. Its vibrations are from one-sided differences of DFT's forces, less the potential's estimate of their anharmonic error. A solute X has the chemical potential of X(H₂O)₁₂, less that of (H₂O)₁₂ at a twelfth of the liquid's concentration. One minimum so stands for the liquid's many arrangements. Bound waters may come off as it relaxes, which leaves more than 12 outer ones, and those further ones are subtracted at water's own chemical potential. The solute's conformation isn't searched again among the waters, so it may keep an inner hydrogen bond that they would really open. A free ligand, or an ion with only water's ligands, usually has the mean of two or three independent searches. Any CCSD(T) value with outer waters is ωB97M-V's, plus what CCSD(T) changes in the reaction without them, in which each proton is for this counted as H₃O⁺ less H₂O. There is none if a species has another form among the waters.", "free_energies": "All methods share the terms for nuclear motion: a rigid rotor with B3LYP-D4's unscaled harmonic vibrations, from differences of its forces, with Grimme's free-rotor entropy for modes under about 100 cm⁻¹. Small imaginary wavenumbers, which waters' nearly free turns often give, count as real. The terms include the spin's multiplicity and the symmetry number, which for a complex and its clusters is that of its donors on the nearest ideal polyhedron, halved if it's chiral and its ligand isn't. A linear complex has the whole molecule's, if that is larger. Other forms, conformers and orbital degeneracy aren't counted. Solutes are at 1 mol/L, and water is the pure liquid.", "energies": "Final energies are single points by PySCF, in the def2-TZVPD basis with density fitting, in SMD's continuum of water at 25 °C, with SMD18's radii for Br and I and at least 2 Å for each metal. Elements past Kr have def2's scalar-relativistic core potentials, and there is no other relativity, no spin–orbit coupling and no counterpoise correction. The second continuum is C-PCM, with 1.2 times the van der Waals radii (1.32 Å for H, and at least 2.4 Å for metals) and no surface tensions. The values in a vacuum are on the same structures. There most ions with two or more negative charges don't bind their last electrons, which only the basis holds in. Open shells are unrestricted. Several fillings of the centre's open shell were tried where its levels lie close.", "water": "With outer waters, a water molecule's chemical potential is the step from (H₂O)₁₂ to (H₂O)₁₃, by the means of about 16 searches of each. Without them, it's that of one molecule in the continuum, at 55.34 mol/L.", "properties": "Charges, spins and Wiberg's bond orders are of ωB97M-V's orbitals in SMD, in intrinsic atomic orbitals that are built on the free atoms' Hartree–Fock orbitals. The frontier levels are that calculation's too, where the lowest empty one is often a diffuse state, and the dipole is about the centre of mass.", "tests": "Of 464 species that were searched again with twice the starts, 13 came out over 14 kJ/mol lower with outer waters, which is 2.5 powers of ten in a constant, and 13 as much higher. The largest fall was 25 kJ/mol. Of 925 searches of outer waters on ions that had several, 1 ended over 25 kJ/mol above their middle one, or the lower of two. Such a stray is left out, but wouldn't be noticed in a complex with a ligand, which nearly always has only one. In 189 reactions with no outer waters, ωB97M-V/def2-QZVPPD was 2.9 kJ/mol from the main method on average (4.2% of their free energies' mean size). In 189 reactions with no outer waters, ωB97M-V by Psi4 was 0.9 kJ/mol from the main method on average (1.3% of their free energies' mean size).", "runs": "The runs below include those on rival forms, whose warnings needn't apply to the forms that are used."}, "doubts": ["Some of these results are doubtful; see the notes after them."], "results": [{"model": "with 12 outer waters", "equation": "[Co(H₂O)₆]²⁺ + CH₃S⁻ ⇌ [Co(CH₃S)(H₂O)₅]⁺ + H₂O", "known_error": "Against 553 binding constants that were measured, or follow from measured constants, ωB97M-V's values with 12 outer waters were 2.5 powers of ten off on average (50% of their mean size), with a mean error of +1.8. The other methods' average misses were: PBE0-D3(BJ) 3.3, r²SCAN-D4 2.9, CCSD(T) 2.5 (on 131). Between like-charged cases that differ only in the ion or the ligand, the 2741 changes were off by 67% of their measured mean size, and 92% of the 1754 of a power of ten or more had the right sign. Within one oxidation state, the 2708 changes were off by 67% of their measured mean size, and 92% of the 1736 of a power of ten or more had the right sign. The check of ωB97M-V, whose marks were 2 powers of ten, 50% and 85%, was missed. For the 270 with a ligand that we class, like this one, as binding by one donor, the mean error was +0.3, with a standard deviation of 1.9. For the 137 with this case's charges, the mean error was +1.3, with a standard deviation of 2.0. For the 52 with this ion, the mean error was +2.8, with a standard deviation of 2.4. Too few have this ligand to give an error for those.", "scatter": "Independent searches of one solute's outer waters scatter by about 6 kJ/mol, which here is a standard deviation of about 1.3 in the value.", "log₁₀ K of binding": {"ωB97M-V": 6.2, "PBE0-D3(BJ)": 6.9, "r²SCAN-D4": 7.6}, "agreement": "The 3 methods agree in sign, and span 1.4, or 23% of ωB97M-V's value. They share the structures and the model of the water, whose errors aren't in that spread."}, {"model": "with no outer waters", "equation": "[Co(H₂O)₆]²⁺ + CH₃S⁻ ⇌ [Co(CH₃S)(H₂O)₅]⁺ + H₂O", "known_error": "Against 553 binding constants that were measured, or follow from measured constants, ωB97M-V's values with no outer waters were 9.3 powers of ten off on average (185% of their mean size), with a mean error of +9.3. The other methods' average misses were: PBE0-D3(BJ) 10.0, r²SCAN-D4 10.1, LC-ωPBE-D3(BJ) 10.4, CCSD(T) 9.1 (on 188). Between like-charged cases that differ only in the ion or the ligand, the 2741 changes were off by 121% of their measured mean size, and 93% of the 1754 of a power of ten or more had the right sign. Within one oxidation state, the 2708 changes were off by 120% of their measured mean size, and 93% of the 1736 of a power of ten or more had the right sign. The check of ωB97M-V, whose marks were 2 powers of ten, 50% and 85%, was missed. For the 270 with a ligand that we class, like this one, as binding by one donor, the mean error was +6.9, with a standard deviation of 5.1. For the 137 with this case's charges, the mean error was +7.7, with a standard deviation of 4.2. For the 52 with this ion, the mean error was +7.8, with a standard deviation of 5.1. Too few have this ligand to give an error for those.", "log₁₀ K of binding": {"ωB97M-V": 13.4, "PBE0-D3(BJ)": 14.9, "r²SCAN-D4": 16.7, "LC-ωPBE-D3(BJ)": 15.6}, "agreement": "The 4 methods agree in sign, and span 3.3, or 25% of ωB97M-V's value. They share the structures and the model of the water, whose errors aren't in that spread.", "in_another_continuum": {"ωB97M-V in C-PCM": 12.6}}], "free_energy's_parts_kJ_per_mol": {"ωB97M-V energy in a vacuum": -911.4, "ωB97M-V SMD solvation": 827.6, "B3LYP-D4 nuclear motion, with spin and symmetry": 7.2, "total with no outer waters": -76.5, "ωB97M-V change to the model with outer waters": 41.1, "total with 12 outer waters": -35.5}, "species": [{"species": "[Co(H₂O)₆]²⁺", "spin": "quartet", "spins_tried": ["quartet"], "ωB97M-V_⟨S²⟩": 3.754, "coordination_number": 6, "shape": "octahedral", "bonds_to_the_centre": [{"donor": "H₂O", "B3LYP-D4_lengths_Å": [2.112, 2.113, 2.113, 2.126, 2.126, 2.126], "ωB97M-V_bond_orders": [0.16, 0.16, 0.16, 0.16, 0.16, 0.16]}], "ωB97M-V_charges_e": {"Co": 1.44, "H₂O, on average": 0.09}, "ωB97M-V_spin_on_the_centre": 2.8, "most_positive_proton": {"on": "O", "ωB97M-V_charge_e": 0.436, "B3LYP-D4_bond_length_Å": 0.971}, "ωB97M-V_levels_eV": {"highest filled": -10.672, "lowest empty": 0.311}, "ωB97M-V_dipole_D": 8.37, "ωB97M-V_SMD_solvation_energy_kJ_per_mol": -928.8, "B3LYP-D4_zero_point_energy_kJ_per_mol": 384.8, "B3LYP-D4_symmetric_stretch_of_the_bonds_to_the_centre_cm⁻¹": 346, "symmetry_number": 24, "searched": {"relaxations by the learned potential": 396, "constitutions ranked by DFT": 13, "forms that DFT began to relax": 12}, "other_forms": [{"form": "[Co(H₂O)₅]²⁺", "spin": "quartet", "shape": "trigonal bipyramidal", "donors": {"H₂O": 5}, "free_energy_above_it_with_no_outer_waters_kJ_per_mol": {"ωB97M-V": 27.5, "PBE0-D3(BJ)": 23.6, "r²SCAN-D4": 29.8, "LC-ωPBE-D3(BJ)": 21.7}}], "its_clusters_with_outer_waters": [{"hydrogen_bonds_given_to_the_outer_waters": 12, "hydrogen_bonds_taken_from_them": 6, "ωB97M-V_charge_on_them_e": 0.52, "B3LYP-D4_bonds_to_the_centre_Å": {"H₂O": [2.138, 2.142, 2.143, 2.153, 2.156, 2.156]}, "ωB97M-V_chemical_potential_less_that_with_no_outer_waters_kJ_per_mol": -12.3}, {"hydrogen_bonds_given_to_the_outer_waters": 12, "hydrogen_bonds_taken_from_them": 3, "ωB97M-V_charge_on_them_e": 0.63, "B3LYP-D4_bonds_to_the_centre_Å": {"H₂O": [2.072, 2.134, 2.137, 2.148, 2.15, 2.172]}, "ωB97M-V_chemical_potential_less_that_with_no_outer_waters_kJ_per_mol": -23.4}, {"hydrogen_bonds_given_to_the_outer_waters": 12, "hydrogen_bonds_taken_from_them": 4, "ωB97M-V_charge_on_them_e": 0.59, "B3LYP-D4_bonds_to_the_centre_Å": {"H₂O": [2.073, 2.13, 2.151, 2.156, 2.162, 2.167]}, "ωB97M-V_chemical_potential_less_that_with_no_outer_waters_kJ_per_mol": -14.9}]}, {"species": "CH₃S⁻", "spin": "singlet", "ωB97M-V_most_negative_donor's_charge_e": -0.85, "ωB97M-V_levels_eV": {"highest filled": -6.916, "lowest empty": 1.245}, "ωB97M-V_dipole_D": 3.99, "ωB97M-V_SMD_solvation_energy_kJ_per_mol": -248.8, "B3LYP-D4_zero_point_energy_kJ_per_mol": 94.8, "symmetry_number": 3, "searched": {"relaxations by the learned potential": 88, "constitutions ranked by DFT": 1, "forms that DFT began to relax": 1}, "its_clusters_with_outer_waters": [{"hydrogen_bonds_given_to_the_outer_waters": 0, "hydrogen_bonds_taken_from_them": 5, "ωB97M-V_charge_on_them_e": -0.41, "ωB97M-V_chemical_potential_less_that_with_no_outer_waters_kJ_per_mol": -42.9}, {"hydrogen_bonds_given_to_the_outer_waters": 0, "hydrogen_bonds_taken_from_them": 4, "ωB97M-V_charge_on_them_e": -0.39, "ωB97M-V_chemical_potential_less_that_with_no_outer_waters_kJ_per_mol": -34.1}, {"hydrogen_bonds_given_to_the_outer_waters": 0, "hydrogen_bonds_taken_from_them": 5, "ωB97M-V_charge_on_them_e": -0.42, "ωB97M-V_chemical_potential_less_that_with_no_outer_waters_kJ_per_mol": -40.4}]}, {"species": "[Co(CH₃S)(H₂O)₅]⁺", "spin": "quartet", "spins_tried": ["quartet"], "ωB97M-V_⟨S²⟩": 3.756, "coordination_number": 6, "shape": "octahedral", "opposite_each_other": ["H₂O and H₂O", "H₂O and H₂O", "H₂O and thiol S of CH₃S"], "bonds_to_the_centre": [{"donor": "thiol S of CH₃S", "B3LYP-D4_lengths_Å": [2.301], "ωB97M-V_bond_orders": [0.48]}, {"donor": "H₂O", "B3LYP-D4_lengths_Å": [2.185, 2.197, 2.198, 2.198, 2.2], "ωB97M-V_bond_orders": [0.14, 0.13, 0.12, 0.13, 0.13]}], "ωB97M-V_charges_e": {"Co": 1.32, "CH₃S": -0.69, "H₂O, on average": 0.07}, "ωB97M-V_spin_on_the_centre": 2.75, "most_positive_proton": {"on": "O", "ωB97M-V_charge_e": 0.43, "B3LYP-D4_bond_length_Å": 0.97}, "ωB97M-V_levels_eV": {"highest filled": -8.013, "lowest empty": 0.493}, "ωB97M-V_dipole_D": 9.37, "ωB97M-V_SMD_solvation_energy_kJ_per_mol": -319.2, "B3LYP-D4_zero_point_energy_kJ_per_mol": 419.7, "symmetry_number": 4, "searched": {"relaxations by the learned potential": 132, "constitutions ranked by DFT": 7, "forms that DFT began to relax": 6}, "other_forms": [{"form": "[Co(CH₃S)(H₂O)₄]⁺", "spin": "quartet", "shape": "trigonal bipyramidal", "donors": {"thiol S of CH₃S": 1, "H₂O": 4}, "free_energy_above_it_with_no_outer_waters_kJ_per_mol": {"ωB97M-V": 5.4, "PBE0-D3(BJ)": 0.2, "r²SCAN-D4": 2.3, "LC-ωPBE-D3(BJ)": -1.9}}, {"form": "[Co(CH₃S)(H₂O)₃]⁺", "spin": "quartet", "shape": "tetrahedral", "donors": {"thiol S of CH₃S": 1, "H₂O": 3}, "free_energy_above_it_with_no_outer_waters_kJ_per_mol": {"ωB97M-V": 10.3, "PBE0-D3(BJ)": 0.8, "r²SCAN-D4": 11.4, "LC-ωPBE-D3(BJ)": -1.7}}], "B3LYP-D4_harmonic_wavenumbers_cm⁻¹": "38 58 81 91 101 103 112 114 122 122 131 138 150 151 172 182 188 209 219 263 287 291 308 378 399 405 426 443 491 505 526 534 544 700 947 957 1325 1431 1431 1571 1580 1583 1584 1589 3025 3117 3121 3750 3751 3756 3756 3760 3826 3828 3830 3831 3837", "B3LYP-D4_atoms_Å": "Co 0.000 0.000 0.000; C -0.760 -0.607 -3.152; S 0.435 0.425 -2.219; H -1.797 -0.318 -2.921; H -0.593 -0.469 -4.230; H -0.634 -1.674 -2.916; O -2.183 -0.056 -0.067; O 0.054 2.106 0.628; O -0.150 -2.191 -0.132; O -0.355 -0.339 2.142; O 2.098 -0.041 0.651; H -2.500 -0.959 -0.234; H -2.558 0.476 -0.787; H -0.270 2.703 -0.065; H -0.502 2.289 1.403; H 0.258 -2.643 0.624; H 0.298 -2.557 -0.912; H -0.984 -1.046 2.360; H 0.446 -0.543 2.651; H 2.422 0.847 0.873; H 2.680 -0.347 -0.063", "its_clusters_with_outer_waters": [{"hydrogen_bonds_given_to_the_outer_waters": 10, "hydrogen_bonds_taken_from_them": 5, "ωB97M-V_charge_on_them_e": 0.28, "B3LYP-D4_bonds_to_the_centre_Å": {"thiol S of CH₃S": [2.389], "H₂O": [2.149, 2.165, 2.195, 2.199, 2.223]}, "ωB97M-V_chemical_potential_less_that_with_no_outer_waters_kJ_per_mol": -24.0}], "the_first_cluster's_B3LYP-D4_atoms_Å": "Co 0.000 0.000 0.000; C -0.835 -0.798 -3.139; S 0.429 0.252 -2.337; H -1.836 -0.548 -2.764; H -0.811 -0.638 -4.227; H -0.636 -1.860 -2.934; O -2.124 0.322 -0.055; O 0.362 2.151 0.432; O -0.325 -2.169 -0.087; O -0.441 -0.153 2.149; O 2.056 -0.434 0.522; H -2.636 -0.498 -0.218; H -2.478 1.018 -0.662; H 0.108 2.709 -0.338; H -0.217 2.428 1.185; H -0.104 -2.553 0.801; H 0.255 -2.666 -0.712; H -1.159 -0.815 2.311; H 0.308 -0.458 2.721; H 2.541 0.382 0.775; H 2.547 -0.814 -0.239; O 1.542 -1.179 3.709; H 2.347 -0.599 3.649; H 1.313 -1.209 4.650; O 3.641 0.533 3.525; H 4.479 0.107 3.288; H 3.428 1.116 2.761; O 2.924 2.076 1.328; H 2.018 2.286 0.989; H 3.546 2.574 0.777; O -3.011 -2.281 -0.102; H -2.046 -2.428 -0.267; H -3.490 -2.852 -0.720; O -0.468 3.225 -1.979; H -0.161 2.359 -2.356; H -0.087 3.920 -2.538; O -3.049 2.333 -1.655; H -3.604 2.947 -1.151; H -2.205 2.816 -1.813; O -2.234 -2.207 2.625; H -2.678 -2.321 1.759; H -1.470 -2.817 2.584; O -1.115 2.429 2.698; H -0.992 1.449 2.652; H -2.064 2.571 2.567; O 1.464 -3.673 -1.517; H 2.127 -2.985 -1.771; H 1.240 -4.148 -2.332; O 0.375 -3.321 2.289; H 1.005 -3.963 1.882; H 0.920 -2.663 2.772; O 2.986 -1.475 -1.897; H 2.275 -0.893 -2.279; H 3.792 -1.298 -2.407; O 2.085 -4.931 0.868; H 1.868 -5.874 0.820; H 1.892 -4.574 -0.032"}], "notes_on_the_results": {"doubts": ["CH₃S⁻: In a cluster with outer waters: It has an imaginary wavenumber of 119i cm⁻¹, which was counted as real, so it may not be a minimum."]}, "run_times": ["a search by a learned potential (OrbMol-v2, with a cheap continuum), with single points by B3LYP-D4 in C-PCM water in PySCF, 4 runs (3 to 22 atoms): 18 to 286 s each on 8 vCPUs (AMD EPYC).", "relaxation of the likeliest forms by B3LYP-D4 in C-PCM water, in PySCF, 3 runs (21 to 22 atoms): 819 to 1,060 s each on 8 vCPUs (AMD EPYC, Intel Xeon).", "a search by a learned potential (OrbMol-v2, with a cheap continuum), with single points and forces by B3LYP-D4 in C-PCM water in PySCF, 2 runs (21 to 22 atoms): 264 to 326 s each on 8 vCPUs (AMD EPYC).", "relaxation of the likeliest forms by B3LYP-D4 in C-PCM water, in PySCF, 2 runs (3 to 5 atoms): 17 to 29 s each on 4 vCPUs (AMD EPYC).", "vibrations by B3LYP-D4 in C-PCM water, in PySCF, 2 runs (3 to 5 atoms): 5 to 18 s each on 4 vCPUs (AMD EPYC).", "def2-TZVPD single points in PySCF, in four functionals in SMD water, and in ωB97M-V also in C-PCM and a vacuum, 9 runs (3 to 21 atoms): 11 to 911 s each on 4 vCPUs (AMD EPYC, Intel Xeon).", "vibrations by B3LYP-D4 in C-PCM water, in PySCF, 5 runs (15 to 21 atoms): 216 to 718 s each on 16 vCPUs (AMD EPYC, Intel Xeon).", "a search of outer waters by a learned potential (OrbMol-v2, with a cheap continuum), 7 runs (41 to 57 atoms): 345 to 1,171 s each on 32 vCPUs (AMD EPYC, Intel Xeon).", "relaxation with outer waters by B3LYP-D4 in C-PCM water, in PySCF, 7 runs (41 to 57 atoms): 333 to 4,019 s each on 16 vCPUs (AMD EPYC, Intel Xeon).", "vibrations with outer waters by B3LYP-D4 in C-PCM water, in PySCF, 16 runs (41 to 57 atoms): 874 to 2,504 s each on 32 vCPUs (AMD EPYC, Intel Xeon).", "def2-TZVPD single points in PySCF, in three functionals in SMD water, 3 runs (55 atoms): 1,372 to 1,709 s each on 16 vCPUs (AMD EPYC).", "def2-TZVPD single points in PySCF, in three functionals in SMD water, 3 runs (41 atoms): 575 to 874 s each on 8 vCPUs (AMD EPYC, Intel Xeon).", "def2-TZVPD single points in PySCF, in three functionals in SMD water (57 atoms): 1,299 s on 32 vCPUs (AMD EPYC)."]}